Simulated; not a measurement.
{"formula": "Sc4Pt2Zn3", "space_group": "P-3m1", "property": "relaxed structure and formation energy", "method": {"name": "r²SCAN", "program": "dft", "known_error": "On alloys and other crystals with few anions or none in our tests, it missed measured formation enthalpies by 0.05 eV per atom and volumes by 1.5% on average. Its competing phases and elements may have used any of our builds. Put on one zero, their energies agreed within 0.13 meV per atom in nine of ten, but about one magnetic run in fifty ended in another state."}, "notes": ["A learned potential took the relaxation's first steps, and DFT finished it. No distortion of lower symmetry was looked for, except any that an order of spins or orbitals brings, so the crystal may be unstable against one.", "The values with spin–orbit coupling rest on a further run, with no atom moved. All the others leave it out.", "The hull is built from a list of measured and predicted phases of these elements, in the same method. Most of those were relaxed by a learned potential and then loosely by DFT, which in a few left the potential's cell as it was.", "In our tests the cohesive energies of 22 transition metals missed by 0.4 eV per atom on average, and a compound carries its elements' errors in proportion.", "The states at the Fermi level are averaged over about 0.1 eV.", "A label such as Sc1 counts that element's sites, in the structure's order.", "The formation energy is relative to hcp Sc (ferromagnetic in r²SCAN, unlike the real metal; the moments lower that metal by about 40 meV per Sc atom), fcc Pt and hcp Zn.", "Our list of phases has no other structure of this formula, so none was compared."], "values": {"formation_energy_eV_per_atom": -0.794, "energy_above_hull_meV_per_atom": 38, "cohesive_energy_eV_per_atom": 4.34, "band_gap_eV": 0.0, "states_at_fermi_level_per_eV_per_atom": 0.63, "unenhanced_sommerfeld_coefficient_mJ_per_K2_per_mol_of_atoms": 1.48, "density_g_per_cm3": 7.83, "volume_Å3_per_atom": 18.05, "magnetic_order": "none", "formation_energy_with_spin_orbit_eV_per_atom": -0.79, "band_gap_with_spin_orbit_eV": 0.0, "states_at_fermi_level_with_spin_orbit_per_eV_per_atom": 0.56, "dimensions_of_bonding": 3, "is_polar": false, "nearest_neighbours_Å": {"Zn–Zn": 2.63, "Sc–Pt": 2.68, "Sc–Zn": 2.81}, "neighbours": {"Sc1": "3 Pt at 2.94 Å, 7 Zn (3 at 2.97, 1 at 3.03 and 3 at 3.12 Å) and 4 Sc (1 at 3.13 and 3 at 3.27 Å)", "Sc2": "4 Pt (3 at 2.68 and 1 at 2.73 Å), 3 Zn at 2.81 Å and 6 Sc (3 at 3.27 and 3 at 3.35 Å)", "Pt": "7 Sc (3 at 2.68, 1 at 2.73 and 3 at 2.94 Å) and 4 Zn (1 at 2.76 and 3 at 3.10 Å)", "Zn1": "8 Sc (6 at 2.81 and 2 at 3.03 Å) and 6 Pt at 3.10 Å", "Zn2": "3 Zn at 2.63 Å, 1 Pt at 2.76 Å and 6 Sc (3 at 2.97 and 3 at 3.12 Å)"}, "lowest_mixture_of_other_formulas": [{"formula": "Sc3PtZn2", "space_group": "P-3m1", "share_of_atoms": 0.667, "formation_energy_eV_per_atom": -0.74, "structure_is_from": "Alexandria"}, {"formula": "ScPtZn", "space_group": "Cmcm", "share_of_atoms": 0.333, "formation_energy_eV_per_atom": -1.015, "structure_is_from": "the Materials Project"}], "energy_above_that_mixture_meV_per_atom": 38}, "structure": {"cell": {"a": 4.52, "c": 9.184}, "sites": [["Sc", "2c", 0, 0, 0.3297], ["Sc", "2d", "1/3", "2/3", 0.1147], ["Pt", "2d", "1/3", "2/3", 0.8169], ["Zn", "1a", 0, 0, 0], ["Zn", "2d", "1/3", "2/3", 0.5159]], "relaxed_in": "r²SCAN", "before_relaxation": {"source": "a calculated one from the Alexandria database", "space_group": "P-3m1", "cell": {"a": 4.548, "c": 9.24}, "sites": [["Sc", "2c", 0, 0, 0.3289], ["Sc", "2d", "1/3", "2/3", 0.1142], ["Pt", "2d", "1/3", "2/3", 0.8154], ["Zn", "1a", 0, 0, 0], ["Zn", "2d", "1/3", "2/3", 0.5136]]}}, "notes_on_the_results": {"notes": ["No lower state came from starting with parallel or opposed spins."]}, "run_times": {"relaxation_and_ground_state": ["The learned potential PET-MAD, first guess at the structure, which DFT may not use (9 atoms): 10 s on 4 vCPUs (AMD EPYC).", "r²SCAN single point, 8 runs (9 atoms): from 8 s (243 k-points, light settings) to 20 s (243 k-points, spin-polarised, light settings) on 4 vCPUs (AMD EPYC), summing to 1.9 min.", "r²SCAN single point, 4 runs (18 atoms, 128 k-points, spin-polarised, light settings): 9 to 21 s each on 16 vCPUs (AMD EPYC), summing to 60 s.", "r²SCAN relaxation (9 atoms, 243 k-points, 5 steps): 8 s on 16 vCPUs (AMD EPYC).", "r²SCAN single point with band energies (9 atoms, 375 k-points, bands at 191 k-points): 11 s on 16 vCPUs (AMD EPYC).", "r²SCAN single point with density of states (9 atoms, 196 k-points, 1,568-point k-mesh for the density of states): 7 s on 16 vCPUs (AMD EPYC).", "r²SCAN+SOC single point with density of states (9 atoms, 196 k-points, 1,568-point k-mesh for the density of states): 22 s on 16 vCPUs (AMD EPYC).", "Together these used 37 vCPU-minutes."]}}